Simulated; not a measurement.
{"formula": "Ca3C3Br2", "space_group": "Cmcm", "property": "spin–orbit splittings at the band edges", "method": {"name": "r²SCAN with spin–orbit coupling", "program": "dft", "known_error": "In our tests on 11 semiconductors with no atom heavier than tellurium, r²SCAN's split-off energies were typically 5% under the measured ones (in Carrier and Wei, arXiv:cond-mat/0403409), while its gaps are usually too narrow, and its spin splittings have had only one test against measurement (Sakano et al., arXiv:1205.3005)."}, "notes": ["The bands, and so the gap, were made self-consistent with spin–orbit coupling, with no atom moved.", "The crystal has an inversion, which with time reversal keeps every level twofold, so no band's spins are split.", "Coordinates of k are in the reciprocal axes of the conventional cell.", "The remaining notes are on the crystal's structure and ground state.", "The gap in r²SCAN is typically 20 to 30% too narrow, by our tests."], "values": {"r²SCAN_gap_without_the_coupling_eV": 1.54, "r²SCAN_gap_with_the_coupling_eV": 1.54, "valence_top_at": "Γ", "conduction_bottom_at": "zone-boundary point k = (0, 1, 0)", "valence_spin_splitting_meV": 0, "valence_spin_splitting_coefficient_α_eV_Å": 0, "conduction_spin_splitting_meV": 0, "conduction_spin_splitting_coefficient_α_eV_Å": 0}, "structure": {"cell": {"a": 3.912, "b": 13.906, "c": 11.723}, "sites": [["Ca", "4c", 0, 0.1268, 0.25], ["Ca", "8f", 0, 0.3387, 0.0594], ["C", "4c", 0, 0.7424, 0.25], ["C", "8f", 0, 0.2665, 0.637], ["Br", "4a", 0, 0, 0], ["Br", "4c", 0, 0.4698, 0.25]], "relaxed_in": "r²SCAN", "starting_structure": "a calculated one, made by putting other elements into a structure from the Materials Project or the Crystallography Open Database and relaxing it with the learned potential PET-OMat"}, "ground_state": {"method": "r²SCAN", "program": "dft", "energy_above_hull_meV_per_atom": 0, "magnetic_order": "none"}, "notes_on_the_results": {"notes": ["Without the coupling, neither edge is a threefold level that lies clear of the other bands, so no split-off energy is given."]}, "run_times": {"this_property": ["r²SCAN+SOC single point with band energies (16 atoms, 40 k-points, with a search for the band edges over many further k-points): 9 s on 16 vCPUs (AMD EPYC)."]}}